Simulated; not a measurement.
{"formula": "Ag2Au6Sn", "space_group": "C2/m", "property": "Bader charges", "method": {"name": "r²SCAN, with Bader's analysis of the density", "program": "our DFT code", "known_error": "In our tests on over 100 crystals, our DFT code's and VASP's mean charges of an element differed by 0.01 e in the median, and by about 0.3 e at most, in perchlorates, where our DFT code's match a calculation with all the electrons."}, "notes": ["Sites are numbered by element in the order of the structure's list, and are given only where an element's atoms differ by 0.05 e or more.", "A Bader charge is not an oxidation state: in a salt it's usually smaller, and in an alloy it also counts how the atoms share the space.", "Our own script averages the atoms' charges, and gives any maximum of the density on a bond between two like atoms of a non-metal or metalloid to those atoms.", "Electrons between the atoms, as in an electride, count as an atom's unless the density has a maximum there.", "The values leave out spin–orbit coupling."], "values": {"mean_charges_e": {"Ag": 0.23, "Au": -0.2, "Sn": 0.74}, "charges_of_unlike_sites_e": {"Au1": -0.17, "Au2": -0.09, "Au3": -0.35}, "mean_basin_volumes_Å3": {"Ag": 15.8, "Au": 19.0, "Sn": 17.6}}, "structure": {"cell": {"a": 9.124, "b": 4.26, "c": 8.729, "beta": 106.19}, "sites": [["Ag", "4i", 0.3242, 0, 0.7684], ["Au", "4i", 0.0055, 0, 0.3358], ["Au", "4i", 0.3359, 0, 0.445], ["Au", "4i", 0.3373, 0, 0.1127], ["Sn", "2a", 0, 0, 0]], "relaxed_in": "r²SCAN", "starting_structure": "a calculated one from the Alexandria database"}, "ground_state": {"method": "r²SCAN", "program": "our DFT code", "energy_above_hull_meV_per_atom": 44, "magnetic_order": "none"}, "run_times": {"this_property": ["Our DFT code, r²SCAN single point with Bader charges (9 atoms, 576 k-points): 15 s on 16 vCPUs (AMD EPYC)."]}}